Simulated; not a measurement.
{"formula": "K2Na4Fe2O5", "space_group": "P4_2/mnm", "property": "orbital make-up of the electronic states", "method": {"name": "r²SCAN+U (U = 2.5 eV on Fe), with Löwdin's projections of the states", "program": "our DFT code", "known_error": "In our tests on eleven compounds of Cr to Ni, VASP's U, which acts on other orbitals than our DFT code's, gave the d states 1 to 9 points more of the valence edge, in one made the lowest empty state another band's, and moved the d states' centre up by up to 0.4 eV and the anion's p down by up to 0.6 in the five where those were compared, while another choice of orbitals often changes a share by 10 to 60% of itself."}, "notes": ["Our DFT code projects the states on free atoms' orbitals, made orthogonal by Löwdin's method, and our own script averages over energy, so counts and shares are approximate.", "A shell's centre is the mean energy of the middle 80% of its filled states, over all its element's atoms, and its marks are the means around their 10% and 90% points. Its count includes its share of the bonds, so a formally empty shell has one too.", "What a shell has below the lowest energy that is counted, as in the 2s bands of N, O and F, is left out, so its count can be short.", "Energies are from the valence-band top, and states are counted down to −12 eV, or −17 for K 3p. A shell may have gaps between its marks, so its centre is a mean and needn't be a level. Weight in a distant band can pull a mark far out, and the centre too.", "The U lowers the filled states of the shell that it acts on and raises the empty ones, so these figures depend on its size.", "The shares of the highest filled and the lowest empty state are means over any states that are degenerate with them. Those within 0.3 eV can differ, since a flatter band nearby can outweigh that state.", "The remaining notes are on the crystal's structure and ground state.", "In our tests on oxides, the gap in r²SCAN with a U missed measured ones by 0.5 eV on average, and was about as often too wide as too narrow.", "r²SCAN+U can choose the wrong magnetic order, or give one to a crystal that really has none."], "caution": "Some of these results are doubtful; see the notes after them.", "structure": {"cell": {"a": 6.365, "c": 10.355}, "sites": [["K", "4f", 0.3101, 0.3101, 0], ["Na", "4d", 0, 0.5, 0.25], ["Na", "4e", 0, 0, 0.2228], ["Fe", "4g", 0.2088, 0.7912, 0], ["O", "2a", 0, 0, 0], ["O", "8j", 0.2118, 0.2118, 0.3358]], "relaxed_in": "r²SCAN+U (U = 2.5 eV on Fe)", "starting_structure": "a calculated one from the Materials Cloud three-dimensional crystals database, as copied in the data set Massive Atomic Diversity"}, "values": {"filled_shells": {"K 3p": {"electrons_per_atom": 6.0, "centre_eV": -14.01, "lower_mark_eV": -14.1, "upper_mark_eV": -13.8}, "Fe 3d": {"electrons_per_atom": 6.1, "centre_eV": -3.21, "lower_mark_eV": -5.3, "upper_mark_eV": -0.3}, "O 2p": {"electrons_per_atom": 5.3, "centre_eV": -2.14, "lower_mark_eV": -4.2, "upper_mark_eV": -0.6}}, "shares_within_0.3_eV_of_the_valence_band_top_percent": {"O 2p": 46, "Fe 3d": 42, "the rest": 12}, "shares_within_0.3_eV_of_the_conduction_band_bottom_percent": {"Fe 3d": 20, "O 2p": 7, "the rest": 74}, "shares_of_the_highest_filled_state_percent": {"O 2p": 60, "Fe 3d": 31, "the rest": 9}, "shares_of_the_lowest_empty_state_percent": {"Fe 3d": 22, "O 2p": 3, "the rest": 75}}, "ground_state": {"method": "r²SCAN+U", "program": "our DFT code", "energy_above_hull_meV_per_atom": 17, "magnetic_order": "antiferromagnetic"}, "notes_on_the_results": {"notes": ["The highest energy at which K 3p holds most of the states is −13.77 eV, and the next band begins 8.20 eV above that.", "The rest of the states lies in shells that aren't named, such as most elements' outer s, or in no orbital, as between the atoms. At the conduction-band bottom it is so large that the named shells are a poor description. Most metals' empty p shells aren't projected on, so their neighbours' counts and shares take in part of that weight.", "The remaining notes are on the crystal's structure and ground state.", "The lowest calculated mixture of competing phases rests on the fitted energy of Fe, with which that metal's compounds are usually off by 0.1 eV for each of its atoms, and seldom by over 0.3. Alloys and other metal-rich compounds of Fe are left out in r²SCAN+U, and one of them might lower the mixture.", "The electrons with a U may settle in several states, and this is the lowest that a search found in this cell."]}, "run_times": {"this_property": ["Our DFT code, r²SCAN+U single point with density of states (26 atoms, 48 k-points, 486-point k-mesh for the density of states, spin-polarised): 2.8 min on 16 vCPUs (AMD EPYC)."]}}